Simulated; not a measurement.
{"fragment": "RuCl(CO)", "formula": "RuCOCl", "covered_by": "I*, 6 in the cell, or 5.6 a nm²", "face": "RuAl(100)", "about": "Part of a network of reactions for the thermal atomic layer deposition of RuAl on itself. The slab was cut from the crystal at rev-vdW-DF2's lattice (a = 2.993 Å), and is 8.8 Å thick, with its lowest 57% of atoms held and Al outermost. In rev-vdW-DF2 it had the lowest surface energy of 8 endings of 5 low-index faces that aren't polar, each in its smallest cell, at chemical potentials midway between those of the film's equilibria with its two neighbouring solids. In rev-vdW-DF2's tests of this slab with Cl, CO and an adatom, a finer k-mesh than the energies' moved an energy of adsorption by up to 0.02 eV (0.9%), a wider cell (where the site was the same) by 0.02 eV (0.9%), and more held layers by 0.02 eV (1.2%), where the percentages are of those energies' mean size.", "method": "Plane-wave PAW DFT in our DFT code. rev-vdW-DF2 made the structures and vibrations, from starts that learned potentials proposed, and r²SCAN+rVV10, optB88-vdW and RPBE are single points on those structures. optB88-vdW is close kin to rev-vdW-DF2, so their agreement shows little. RPBE has no dispersion, so it binds large fragments too weakly, to the slab and to each other. A star marks what is adsorbed. Energies are electronic, with no zero-point energy unless they say so. PET-MAD ran with D3 dispersion. The slab is Al48Ru36, with its lowest 48 atoms held, in a cell of 1.07 nm² by 25 Å, with a dipole correction. Its k-mesh is 2×2 shifted for structures and 3×3 for energies, which are extrapolated from a Gaussian smearing of 0.2 eV. Each energy had a search for lower electronic states. rev-vdW-DF2's also tested for a magnet, and the other methods have spin only where it found one. In a bond or a structure the slab's atoms are marked (s) and the layer's (l), and z is from the slab's highest atom under the layer alone. Atoms count as bonded within 1.22 times the sum of their covalent radii plus 0.1 Å, and hollows of different stacking aren't told apart. Wavenumbers are with the slab held still, so by the reduced mass the stretch of a bond to one of its atoms is too low, by up to about half where that atom is much the lighter. The layer is held still too, so the stretch of a heavy atom's bond to one of its light atoms can be several times too low. The layer's copies are spectators, and whatever the equation names is added to them. Every structure has that same count, which stay whole on the slab but are arranged anew, and its energy is taken against the layer alone, as its own search arranged it, which needn't be the lowest way. What is added can squeeze the spectators into the rest of a small cell, which can cost more than on a wide face at this coverage. Only a metal atom that is added, bare or in a complex, may bond to spectators, and not if one of its ligands is their like. Any other bond to one counts as another species, and so as another step. Whether such a layer would form, or last at a process's temperature, isn't tested here.", "the_layer_alone_in_rev-vdW-DF2": {"copies_by_their_bonds": {"I to 2 Al": 6}}, "known_errors": ["Against 9 binding energies of H, O and small molecules on Ru, Rh and Ir, derived from measurements, the mean absolute error was 0.33 eV (29% of the mean size) in rev-vdW-DF2, 0.49 (43%) in r²SCAN+rVV10, 0.33 (29%) in optB88-vdW and 0.29 (25%) in RPBE. In rev-vdW-DF2, all of them were too strong. RPBE's error is mostly that of NH₃ and two alkanes, which it binds too weakly or not at all. In rev-vdW-DF2, 7 differences between them of over 0.2 eV (0.61 on average) were 25% off, and 100% had the right sign. So rev-vdW-DF2 missed our pass mark (0.2 eV and 25%, with differences under 50% off and 85% right in sign). Trends between faces are barely tested. No measured case had a halogen, a precursor or a large ligand, or was on Mo or a compound.", "In all 26 whole reactions that were checked against tabulated enthalpies (of metal halides, carbonyls and RuO₄), all four methods put the way from the gaseous precursor to the film too far uphill, by a mean 1.6 to 1.9 eV a molecule (47% to 57% of the mean size). Their spread doesn't show this error, and how it's shared among the steps is unknown.", "That check is of clean faces. Among spectators only two values were checked, water's binding among O on Ru and CO's barrier to burning among O on Rh (with 0.44 of a layer, against the measured 0.5), and the mean absolute error was 0.18 eV (20% of the mean size) in rev-vdW-DF2, 0.33 (37%) in r²SCAN+rVV10, 0.18 (21%) in optB88-vdW and 0.27 (30%) in RPBE. These are too few for a pass.", "A lower arrangement may exist. A fragment that is no step's reactant has seldom had such a start.", "Of 161 random states and tops on covered faces, a search twice as long from another seed found one lower by over 0.1 eV for 29 (18%), by 1.12 eV at most, and only a higher one for 25. It found one for 1 of the 2 that had none.", "In 14 random cases with no spin in the narrower cells, VASP's r²SCAN+rVV10 gave the saddles' heights over their two ends within 0.008 eV of this program's on average (1.0% of their mean size), and 0.04 eV at worst."], "search": "The learned potential PET-MAD relaxed 68 starts, and then 32 changes to the lowest. Some were set aside, as a spectator rose out of contact with the slab (6 starts). Another learned potential relaxed the lowest again. DFT relaxed 3 of the proposed structures.", "reaction": "Ru(solid) + CH4(g) + H2O(g) + HCl(g) → RuCl(CO)* + 3.5 H2(g)", "its_energy_eV": {"covered": {"rev-vdW-DF2": 1.03, "r²SCAN+rVV10": 1.11, "optB88-vdW": 0.7, "RPBE": 2.09, "range": "1.39 eV, 113% of their mean size (0.41 eV without RPBE)", "signs": "agree"}, "clean": {"rev-vdW-DF2": 0.2, "r²SCAN+rVV10": 0.53, "optB88-vdW": -0.08, "RPBE": 0.45}}, "rise_from_the_clean_face_eV": {"rev-vdW-DF2": 0.83, "r²SCAN+rVV10": 0.58, "optB88-vdW": 0.77, "RPBE": 1.63, "range": "1.05 eV, 110% of their mean size (0.25 eV without RPBE)", "signs": "agree"}, "in_rev-vdW-DF2": {"bonded": "Ru to 1 Al; O to 1 Al; Cl to 1 Al; Ru to a spectator's I (×2)", "bonded_on_the_clean_face": "Ru to 4 Al and 1 Ru; C to 1 Al; Cl to 1 Al", "bonds_to_the_slab_Å": {"Ru1–Al(s)": [2.46], "O3–Al(s)": [1.93], "Cl4–Al(s)": [2.3]}, "own_bonds_Å": {"Ru1–C2": 1.75, "C2–O3": 1.22, "Ru1–Cl4": 2.45}, "bader_charge_e": -1.32, "bader_charges_e": {"Ru1": 0.07, "C2": 0.66, "O3": -1.34, "Cl4": -0.71}, "work_function_eV": {"the_layer_alone": 4.94, "with_it": 5.06}, "to_the_nearest_spectators_Å": ["Ru1–I(l) 2.69", "Ru1–I(l) 2.74", "O3–I(l) 3.19"], "structure_Å": "Ru1 0.00 0.00 2.48; C2 1.41 -1.00 2.20; O3 2.32 -1.72 1.84; Cl4 1.29 2.08 2.35; Al(s) -0.08 -0.18 0.03; Al(s) 2.42 -1.84 -0.09; Al(s) 1.55 2.27 0.07; I(l) -1.43 -2.27 2.73; I(l) -2.32 1.43 2.75; I(l) 2.12 -4.87 2.30"}, "run_times": ["a search for a fragment's layers with the learned potential PET-MAD (96 atoms): 1,724 s on 16 vCPUs (AMD EPYC).", "anneals by molecular dynamics, and relaxations with a learned potential, and not DFT (90 atoms): 68 s on one shared H100.", "relaxations with a learned potential, and not DFT, 2 runs (90 to 94 atoms): 1 to 2 s each on one shared H100.", "rev-vdW-DF2 relaxation of a slab in our DFT code, 7 runs (90 to 94 atoms): 54 to 193 s each on 16 vCPUs (AMD EPYC, Intel Xeon).", "rev-vdW-DF2 single point on a slab in our DFT code, with a search for lower electronic states, 3 runs (90 to 94 atoms): 25 to 343 s each on 16 vCPUs (AMD EPYC).", "a search for a fragment's poses with the learned potential PET-MAD (88 atoms): 343 s on 16 vCPUs (AMD EPYC).", "a search for a fragment's poses among spectators with the learned potential PET-MAD (94 atoms): 594 s on 16 vCPUs (Intel Xeon).", "r²SCAN+rVV10 single point on a slab in our DFT code, with a search for lower electronic states, 2 runs (90 to 94 atoms): 180 to 243 s each on 16 vCPUs (AMD EPYC).", "optB88-vdW single point on a slab in our DFT code, with a search for lower electronic states, 2 runs (90 to 94 atoms): 48 to 64 s each on 16 vCPUs (AMD EPYC, Intel Xeon).", "RPBE single point on a slab in our DFT code, with a search for lower electronic states, 2 runs (90 to 94 atoms): 42 to 51 s each on 16 vCPUs (AMD EPYC).", "rev-vdW-DF2 force constants of an adsorbate by finite differences in our DFT code (94 atoms): 263 s on 16 vCPUs (AMD EPYC)."]}